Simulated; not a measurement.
{"series": "A free film of polar orthorhombic (Pca2₁) Hf0.5Zr0.5O2 with (110) faces, at its crystal's own lattice, bare", "what_changes": "the thickness", "about": "These values are gathered from the members' own records, and the series may have further members that aren't given here. A pair of members is compared in the methods that have both. The methods disagree on it if two put it in opposite orders, each by more than any stated margin, and it's otherwise too close to tell if one is within that margin. Signs are counted likewise. A percentage is null where the mean size is within the margin. Agreement between methods doesn't show that they're right.", "quantities": [{"quantity": "the mean surface energy of its two faces, in J/m²", "methods_and_checks": ["Single points, in VASP unless another code is named, on r²SCAN+rVV10 structures that the learned potential PET-MAD searched, at 0 K with static nuclei. One-shot HSE06 is HSE06's energy and levels on r²SCAN+rVV10's orbitals, without self-consistency. r²SCAN+rVV10's bare surface energies, as means over Wulff shapes, against 17 measured on oxides, nearly all by calorimetry on powders: 28% off on average (our mark is 25%), and 7 are too large in size; the changes between them are 79% off (mark 50%), and 37 of 49 go the right way. This missed our marks. The measurements disagree too: monoclinic ZrO2 has 3.45 J/m² by its heat of solution (Radha et al., 2009), and 1.93 by that of adsorbing water (Drazin and Castro, 2015). r²SCAN+rVV10's shifts of the outer atoms, against 18 from diffraction on TiO2, Al2O3, MgO and ZnO: 64% off on average (our mark is 40%), and 12 are too large in size; 16 of 18 have the right sign. This missed our marks. A search with twice the effort, from another seed, found a lower form, by over 0.02 J/m², in 0 of 40 bare films that keep their phase. The largest gain was 0.00 J/m², or 0% of their mean surface energy. The records give the forms so found, but a film with no such start may have missed as much."], "members": [{"member": "3 layers", "note": "A film that we count as having left this phase is 0.29 J/m² lower in r²SCAN+rVV10. Any faces with which it leaves its phase are passed over, so its faces needn't be those that it has at other thicknesses. Its cut leaves two unlike faces.", "r²SCAN+rVV10": 2.165, "r²SCAN": 1.936, "PBEsol": 1.818, "LDA": 2.044, "one-shot HSE06": 1.81, "HSE06": 1.806}, {"member": "4 layers", "note": "A film that we count as having left this phase is 0.04 J/m² lower in r²SCAN+rVV10.", "r²SCAN+rVV10": 1.878, "r²SCAN": 1.645, "PBEsol": 1.514, "LDA": 1.708, "one-shot HSE06": 1.513, "HSE06": 1.51}, {"member": "5 layers", "note": "Its cut leaves two unlike faces.", "r²SCAN+rVV10": 2.078, "r²SCAN": 1.832, "PBEsol": 1.715, "LDA": 1.944, "one-shot HSE06": 1.693, "HSE06": 1.689}, {"member": "6 layers", "r²SCAN+rVV10": 1.944, "r²SCAN": 1.706, "PBEsol": 1.574, "LDA": 1.767, "one-shot HSE06": 1.576, "HSE06": 1.573}, {"member": "7 layers", "note": "Its cut leaves two unlike faces.", "r²SCAN+rVV10": 2.059, "r²SCAN": 1.812, "PBEsol": 1.695, "LDA": 1.923, "one-shot HSE06": 1.684, "HSE06": 1.68}, {"member": "8 layers", "r²SCAN+rVV10": 1.963, "r²SCAN": 1.722, "PBEsol": 1.591, "LDA": 1.784, "one-shot HSE06": 1.592, "HSE06": 1.589}, {"member": "10 layers", "r²SCAN+rVV10": 1.966, "r²SCAN": 1.726, "PBEsol": 1.594, "LDA": 1.786, "one-shot HSE06": 1.595}, {"member": "12 layers", "r²SCAN+rVV10": 1.967, "r²SCAN": 1.725, "PBEsol": 1.594, "LDA": 1.787, "one-shot HSE06": 1.594}, {"member": "16 layers", "r²SCAN+rVV10": 1.965, "r²SCAN": 1.722, "PBEsol": 1.594, "LDA": 1.792, "one-shot HSE06": 1.594}], "agreement": {"margin": 0.02, "all methods": {"on_each_member's_sign": {"agree": 9, "disagree": 0}, "on_each_pair's_order": {"agree": 25, "disagree": 0, "too_close_to_tell": 11}}, "r²SCAN against r²SCAN+rVV10": {"on_each_member's_sign": {"agree": 9, "disagree": 0}, "on_each_pair's_order": {"agree": 25, "disagree": 0, "too_close_to_tell": 11}, "mean_difference": -0.24, "mean_absolute_difference_as_percent_of_the_mean_size": 12.0, "mean_absolute_difference_in_changes_between_members_as_percent_of_their_mean_size": 7.1}, "PBEsol against r²SCAN+rVV10": {"on_each_member's_sign": {"agree": 9, "disagree": 0}, "on_each_pair's_order": {"agree": 25, "disagree": 0, "too_close_to_tell": 11}, "mean_difference": -0.366, "mean_absolute_difference_as_percent_of_the_mean_size": 18.3, "mean_absolute_difference_in_changes_between_members_as_percent_of_their_mean_size": 8.8}, "LDA against r²SCAN+rVV10": {"on_each_member's_sign": {"agree": 9, "disagree": 0}, "on_each_pair's_order": {"agree": 26, "disagree": 0, "too_close_to_tell": 10}, "mean_difference": -0.161, "mean_absolute_difference_as_percent_of_the_mean_size": 8.1, "mean_absolute_difference_in_changes_between_members_as_percent_of_their_mean_size": 26.8}, "one-shot HSE06 against r²SCAN+rVV10": {"on_each_member's_sign": {"agree": 9, "disagree": 0}, "on_each_pair's_order": {"agree": 25, "disagree": 0, "too_close_to_tell": 11}, "mean_difference": -0.37, "mean_absolute_difference_as_percent_of_the_mean_size": 18.5, "mean_absolute_difference_in_changes_between_members_as_percent_of_their_mean_size": 9.2}, "HSE06 against r²SCAN+rVV10": {"on_each_member's_sign": {"agree": 6, "disagree": 0}, "on_each_pair's_order": {"agree": 13, "disagree": 0, "too_close_to_tell": 2}, "mean_difference": -0.373, "mean_absolute_difference_as_percent_of_the_mean_size": 18.5, "mean_absolute_difference_in_changes_between_members_as_percent_of_their_mean_size": 9.6}}}, {"quantity": "the film's energy over the compound's usual crystal, in meV per cation", "methods_and_checks": ["Single points, in VASP unless another code is named, on r²SCAN+rVV10 structures that the learned potential PET-MAD searched, at 0 K with static nuclei. One-shot HSE06 is HSE06's energy and levels on r²SCAN+rVV10's orbitals, without self-consistency. r²SCAN+rVV10's bare surface energies, as means over Wulff shapes, against 17 measured on oxides, nearly all by calorimetry on powders: 28% off on average (our mark is 25%), and 7 are too large in size; the changes between them are 79% off (mark 50%), and 37 of 49 go the right way. This missed our marks. The measurements disagree too: monoclinic ZrO2 has 3.45 J/m² by its heat of solution (Radha et al., 2009), and 1.93 by that of adsorbing water (Drazin and Castro, 2015). r²SCAN+rVV10's shifts of the outer atoms, against 18 from diffraction on TiO2, Al2O3, MgO and ZnO: 64% off on average (our mark is 40%), and 12 are too large in size; 16 of 18 have the right sign. This missed our marks. A search with twice the effort, from another seed, found a lower form, by over 0.02 J/m², in 0 of 40 bare films that keep their phase. The largest gain was 0.00 J/m², or 0% of their mean surface energy. The records give the forms so found, but a film with no such start may have missed as much."], "members": [{"member": "3 layers", "note": "A film that we count as having left this phase is 0.29 J/m² lower in r²SCAN+rVV10. Any faces with which it leaves its phase are passed over, so its faces needn't be those that it has at other thicknesses. Its cut leaves two unlike faces.", "r²SCAN+rVV10": 1697.9, "r²SCAN": 1538.0, "PBEsol": 1448.4, "LDA": 1609.0, "one-shot HSE06": 1453.3, "HSE06": 1450.5}, {"member": "4 layers", "note": "A film that we count as having left this phase is 0.04 J/m² lower in r²SCAN+rVV10.", "r²SCAN+rVV10": 1118.0, "r²SCAN": 1000.2, "PBEsol": 925.2, "LDA": 1025.3, "one-shot HSE06": 936.0, "HSE06": 934.8}, {"member": "5 layers", "note": "Its cut leaves two unlike faces.", "r²SCAN+rVV10": 994.2, "r²SCAN": 897.2, "PBEsol": 843.8, "LDA": 937.4, "one-shot HSE06": 844.7, "HSE06": 843.2}, {"member": "6 layers", "r²SCAN+rVV10": 783.9, "r²SCAN": 708.5, "PBEsol": 658.6, "LDA": 720.6, "one-shot HSE06": 670.2, "HSE06": 669.6}, {"member": "7 layers", "note": "Its cut leaves two unlike faces.", "r²SCAN+rVV10": 715.2, "r²SCAN": 650.2, "PBEsol": 612.3, "LDA": 675.0, "one-shot HSE06": 619.5, "HSE06": 618.5}, {"member": "8 layers", "r²SCAN+rVV10": 603.0, "r²SCAN": 550.0, "PBEsol": 512.8, "LDA": 556.3, "one-shot HSE06": 524.0, "HSE06": 523.6}, {"member": "10 layers", "r²SCAN+rVV10": 491.2, "r²SCAN": 451.8, "PBEsol": 422.0, "LDA": 454.4, "one-shot HSE06": 433.3}, {"member": "12 layers", "r²SCAN+rVV10": 415.9, "r²SCAN": 385.7, "PBEsol": 361.0, "LDA": 386.0, "one-shot HSE06": 371.9}, {"member": "16 layers", "r²SCAN+rVV10": 321.6, "r²SCAN": 302.6, "PBEsol": 284.7, "LDA": 301.2, "one-shot HSE06": 295.7}], "agreement": {"margin": 3.0, "all methods": {"on_each_member's_sign": {"agree": 9, "disagree": 0}, "on_each_pair's_order": {"agree": 36, "disagree": 0}}, "r²SCAN against r²SCAN+rVV10": {"on_each_member's_sign": {"agree": 9, "disagree": 0}, "on_each_pair's_order": {"agree": 36, "disagree": 0}, "mean_difference": -73.0, "mean_absolute_difference_as_percent_of_the_mean_size": 9.2, "mean_absolute_difference_in_changes_between_members_as_percent_of_their_mean_size": 11.0}, "PBEsol against r²SCAN+rVV10": {"on_each_member's_sign": {"agree": 9, "disagree": 0}, "on_each_pair's_order": {"agree": 36, "disagree": 0}, "mean_difference": -119.0, "mean_absolute_difference_as_percent_of_the_mean_size": 15.0, "mean_absolute_difference_in_changes_between_members_as_percent_of_their_mean_size": 16.6}, "LDA against r²SCAN+rVV10": {"on_each_member's_sign": {"agree": 9, "disagree": 0}, "on_each_pair's_order": {"agree": 36, "disagree": 0}, "mean_difference": -52.9, "mean_absolute_difference_as_percent_of_the_mean_size": 6.7, "mean_absolute_difference_in_changes_between_members_as_percent_of_their_mean_size": 6.1}, "one-shot HSE06 against r²SCAN+rVV10": {"on_each_member's_sign": {"agree": 9, "disagree": 0}, "on_each_pair's_order": {"agree": 36, "disagree": 0}, "mean_difference": -110.0, "mean_absolute_difference_as_percent_of_the_mean_size": 13.9, "mean_absolute_difference_in_changes_between_members_as_percent_of_their_mean_size": 17.1}, "HSE06 against r²SCAN+rVV10": {"on_each_member's_sign": {"agree": 6, "disagree": 0}, "on_each_pair's_order": {"agree": 15, "disagree": 0}, "mean_difference": -145.0, "mean_absolute_difference_as_percent_of_the_mean_size": 14.7, "mean_absolute_difference_in_changes_between_members_as_percent_of_their_mean_size": 16.5}}}, {"quantity": "the film's gap, in eV", "methods_and_checks": ["Single points, in VASP unless another code is named, on r²SCAN+rVV10 structures that the learned potential PET-MAD searched, at 0 K with static nuclei. One-shot HSE06 is HSE06's energy and levels on r²SCAN+rVV10's orbitals, without self-consistency. The crystals' ionisation energies in HSE06, one-shot or self-consistent, against 9 from photoemission on oxides and GaN: 7% off on average (our mark is 10%), and 3 are too large in size; the changes between them are 71% off (mark 50%), and 24 of 27 go the right way. This missed our marks. A search with twice the effort, from another seed, found a lower form, by over 0.02 J/m², in 0 of 40 bare films that keep their phase. The largest gain was 0.00 J/m², or 0% of their mean surface energy. The records give the forms so found, but a film with no such start may have missed as much. One-shot gaps are wider than self-consistent ones by 10% in TiO2, 32% in CeO2, and within 5% of them in our other compounds that had both."], "members": [{"member": "3 layers", "note": "A film that we count as having left this phase is 0.29 J/m² lower in r²SCAN+rVV10. Any faces with which it leaves its phase are passed over, so its faces needn't be those that it has at other thicknesses. Its cut leaves two unlike faces.", "r²SCAN+rVV10": 3.35, "one-shot HSE06": 4.31, "HSE06": 4.2}, {"member": "4 layers", "note": "A film that we count as having left this phase is 0.04 J/m² lower in r²SCAN+rVV10.", "r²SCAN+rVV10": 4.12, "one-shot HSE06": 5.32, "HSE06": 5.17}, {"member": "5 layers", "note": "Its cut leaves two unlike faces.", "r²SCAN+rVV10": 3.69, "one-shot HSE06": 4.9, "HSE06": 4.77}, {"member": "6 layers", "r²SCAN+rVV10": 4.05, "one-shot HSE06": 5.24, "HSE06": 5.13}, {"member": "7 layers", "note": "Its cut leaves two unlike faces.", "r²SCAN+rVV10": 3.58, "one-shot HSE06": 4.79, "HSE06": 4.67}, {"member": "8 layers", "r²SCAN+rVV10": 4.02, "one-shot HSE06": 5.22, "HSE06": 5.1}, {"member": "10 layers", "r²SCAN+rVV10": 4.01, "one-shot HSE06": 5.21}, {"member": "12 layers", "r²SCAN+rVV10": 4.01, "one-shot HSE06": 5.21}, {"member": "16 layers", "r²SCAN+rVV10": 4.0, "one-shot HSE06": 5.2}], "agreement": {"margin": 0.05, "all methods": {"on_each_member's_sign": {"agree": 9, "disagree": 0}, "on_each_pair's_order": {"agree": 25, "disagree": 0, "too_close_to_tell": 11}}, "one-shot HSE06 against r²SCAN+rVV10": {"on_each_member's_sign": {"agree": 9, "disagree": 0}, "on_each_pair's_order": {"agree": 26, "disagree": 0, "too_close_to_tell": 10}, "mean_difference": 1.17, "mean_absolute_difference_as_percent_of_the_mean_size": 30.3, "mean_absolute_difference_in_changes_between_members_as_percent_of_their_mean_size": 20.5}, "HSE06 against r²SCAN+rVV10": {"on_each_member's_sign": {"agree": 6, "disagree": 0}, "on_each_pair's_order": {"agree": 13, "disagree": 0, "too_close_to_tell": 2}, "mean_difference": 1.04, "mean_absolute_difference_as_percent_of_the_mean_size": 27.3, "mean_absolute_difference_in_changes_between_members_as_percent_of_their_mean_size": 23.1}}}, {"quantity": "the crystal's ionisation energy through the film's faces, as their mean, in eV", "methods_and_checks": ["Single points, in VASP unless another code is named, on r²SCAN+rVV10 structures that the learned potential PET-MAD searched, at 0 K with static nuclei. One-shot HSE06 is HSE06's energy and levels on r²SCAN+rVV10's orbitals, without self-consistency. The crystals' ionisation energies in HSE06, one-shot or self-consistent, against 9 from photoemission on oxides and GaN: 7% off on average (our mark is 10%), and 3 are too large in size; the changes between them are 71% off (mark 50%), and 24 of 27 go the right way. This missed our marks. A search with twice the effort, from another seed, found a lower form, by over 0.02 J/m², in 0 of 40 bare films that keep their phase. The largest gain was 0.00 J/m², or 0% of their mean surface energy. The records give the forms so found, but a film with no such start may have missed as much. One-shot gaps are wider than self-consistent ones by 10% in TiO2, 32% in CeO2, and within 5% of them in our other compounds that had both."], "members": [{"member": "3 layers", "note": "A film that we count as having left this phase is 0.29 J/m² lower in r²SCAN+rVV10. Any faces with which it leaves its phase are passed over, so its faces needn't be those that it has at other thicknesses. Its cut leaves two unlike faces.", "r²SCAN+rVV10": 5.88, "one-shot HSE06": 6.63, "HSE06": 6.55}, {"member": "4 layers", "note": "A film that we count as having left this phase is 0.04 J/m² lower in r²SCAN+rVV10.", "r²SCAN+rVV10": 6.17, "one-shot HSE06": 6.92, "HSE06": 6.86}, {"member": "5 layers", "note": "Its cut leaves two unlike faces.", "r²SCAN+rVV10": 6.29, "one-shot HSE06": 7.05, "HSE06": 6.98}, {"member": "6 layers", "r²SCAN+rVV10": 6.17, "one-shot HSE06": 6.92, "HSE06": 6.85}, {"member": "7 layers", "note": "Its cut leaves two unlike faces.", "r²SCAN+rVV10": 6.22, "one-shot HSE06": 6.97, "HSE06": 6.91}, {"member": "8 layers", "r²SCAN+rVV10": 6.16, "one-shot HSE06": 6.91, "HSE06": 6.83}, {"member": "10 layers", "r²SCAN+rVV10": 6.16, "one-shot HSE06": 6.91}, {"member": "12 layers", "r²SCAN+rVV10": 6.16, "one-shot HSE06": 6.91}, {"member": "16 layers", "r²SCAN+rVV10": 6.16, "one-shot HSE06": 6.91}], "agreement": {"margin": 0.05, "all methods": {"on_each_member's_sign": {"agree": 9, "disagree": 0}, "on_each_pair's_order": {"agree": 19, "disagree": 0, "too_close_to_tell": 17}}, "one-shot HSE06 against r²SCAN+rVV10": {"on_each_member's_sign": {"agree": 9, "disagree": 0}, "on_each_pair's_order": {"agree": 19, "disagree": 0, "too_close_to_tell": 17}, "mean_difference": 0.751, "mean_absolute_difference_as_percent_of_the_mean_size": 12.2, "mean_absolute_difference_in_changes_between_members_as_percent_of_their_mean_size": 2.2}, "HSE06 against r²SCAN+rVV10": {"on_each_member's_sign": {"agree": 6, "disagree": 0}, "on_each_pair's_order": {"agree": 10, "disagree": 0, "too_close_to_tell": 5}, "mean_difference": 0.682, "mean_absolute_difference_as_percent_of_the_mean_size": 11.1, "mean_absolute_difference_in_changes_between_members_as_percent_of_their_mean_size": 7.6}}}, {"quantity": "the mean surface stress, in N/m", "methods_and_checks": ["Single points, in VASP unless another code is named, on r²SCAN+rVV10 structures that the learned potential PET-MAD searched, at 0 K with static nuclei. One-shot HSE06 is HSE06's energy and levels on r²SCAN+rVV10's orbitals, without self-consistency. It hasn't been checked against measurements. A search with twice the effort, from another seed, found a lower form, by over 0.02 J/m², in 0 of 40 bare films that keep their phase. The largest gain was 0.00 J/m², or 0% of their mean surface energy. The records give the forms so found, but a film with no such start may have missed as much."], "members": [{"member": "3 layers", "note": "A film that we count as having left this phase is 0.29 J/m² lower in r²SCAN+rVV10. Any faces with which it leaves its phase are passed over, so its faces needn't be those that it has at other thicknesses. Its cut leaves two unlike faces.", "r²SCAN+rVV10": 1.06}, {"member": "4 layers", "note": "A film that we count as having left this phase is 0.04 J/m² lower in r²SCAN+rVV10.", "r²SCAN+rVV10": -0.98}, {"member": "5 layers", "note": "Its cut leaves two unlike faces.", "r²SCAN+rVV10": 0.17}, {"member": "6 layers", "r²SCAN+rVV10": -0.99}, {"member": "7 layers", "note": "Its cut leaves two unlike faces.", "r²SCAN+rVV10": 0.91}, {"member": "8 layers", "r²SCAN+rVV10": -0.93}, {"member": "10 layers", "r²SCAN+rVV10": -0.91}, {"member": "12 layers", "r²SCAN+rVV10": -0.9}, {"member": "16 layers", "r²SCAN+rVV10": -0.73}]}, {"quantity": "the polar shift in the film's middle, as a percentage of the crystal's", "methods_and_checks": ["Single points, in VASP unless another code is named, on r²SCAN+rVV10 structures that the learned potential PET-MAD searched, at 0 K with static nuclei. One-shot HSE06 is HSE06's energy and levels on r²SCAN+rVV10's orbitals, without self-consistency. It hasn't been checked against measurements. A search with twice the effort, from another seed, found a lower form, by over 0.02 J/m², in 0 of 40 bare films that keep their phase. The largest gain was 0.00 J/m², or 0% of their mean surface energy. The records give the forms so found, but a film with no such start may have missed as much."], "members": [{"member": "3 layers", "note": "A film that we count as having left this phase is 0.29 J/m² lower in r²SCAN+rVV10. Any faces with which it leaves its phase are passed over, so its faces needn't be those that it has at other thicknesses. Its cut leaves two unlike faces.", "r²SCAN+rVV10": 107.0}, {"member": "4 layers", "note": "A film that we count as having left this phase is 0.04 J/m² lower in r²SCAN+rVV10.", "r²SCAN+rVV10": 88.0}, {"member": "5 layers", "note": "Its cut leaves two unlike faces.", "r²SCAN+rVV10": 91.0}, {"member": "6 layers", "r²SCAN+rVV10": 98.0}, {"member": "7 layers", "note": "Its cut leaves two unlike faces.", "r²SCAN+rVV10": 99.0}, {"member": "8 layers", "r²SCAN+rVV10": 99.0}, {"member": "10 layers", "r²SCAN+rVV10": 100.0}, {"member": "12 layers", "r²SCAN+rVV10": 100.0}, {"member": "16 layers", "r²SCAN+rVV10": 100.0}]}]}